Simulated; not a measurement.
{"formula": "LiAl", "space_group": "Fd-3m", "property": "relaxed structure and ground state", "method": {"name": "SCAN", "program": "VASP 6.6.1", "in_general": "The crystal is relaxed with density functional theory in VASP, a plane-wave PAW code, using SCAN, a meta-GGA functional, with spin. DFT starts from a learned potential's guess (PET-MAD or PET-OMat) where that lies near the starting structure, and from the starting structure too where the guess goes far. A few collinear magnetic orders are tried wherever a moment survives, and the relaxation keeps the starting symmetry unless such an order lowers it. All this is at 0 K, for perfectly ordered crystals, without zero-point energy, spin–orbit coupling, a Hubbard U or long-range dispersion forces. VASP gives the energies, forces and stresses, and our own optimiser moves the atoms and the cell, with the stress corrected for the finite cutoff."}, "values": {"volume_Å3_per_atom": 15.91, "density_g_per_cm3": 1.77, "formation_energy_eV_per_atom": -0.203, "band_gap_eV": 0.0, "magnetic_order": "none"}, "structure": {"origin_choice": 2, "cell": {"a": 6.338}, "sites": [["Li", "8a", 0.125, 0.125, 0.125], ["Al", "8b", 0.375, 0.375, 0.375]], "relaxed_in": "SCAN", "starting_structure": "a calculated one from the Materials Project", "before_relaxation": {"space_group": "Fd-3m", "origin_choice": 2, "cell": {"a": 6.327}, "sites": [["Li", "8a", 0.125, 0.125, 0.125], ["Al", "8b", 0.375, 0.375, 0.375]]}}, "notes_on_the_results": {"notes": ["Relaxed LiAl: space group Fd-3m, 4 atoms in the primitive cell, 15.91 Å³ per atom, 1.77 g/cm³", "Neighbours: Li has 4 Li at 2.74 Å and 10 Al (4 at 2.74 and 6 at 3.17 Å). Al has 10 Li (4 at 2.74 and 6 at 3.17 Å) and 4 Al at 2.74 Å.", "Formation energy: −0.203 eV per atom, from bcc Li (space group Im-3m) and fcc Al (space group Fm-3m).", "Magnetism: no moments survive from a start with parallel spins.", "Band gap (SCAN): none, as the valence and conduction bands overlap, by at least 0.30 eV. The density of states at the Fermi level, averaged over about 0.1 eV, is 0.15 per eV per atom."]}, "run_times": {"this_calculation": ["VASP, SCAN single point (4 atoms, 4×4×4 k-mesh, spin-polarised, light settings): 66 s on 4 vCPUs (AMD EPYC).", "The learned potential PET-OMat, finite-difference Hessian to precondition DFT's relaxation, 2 runs (4 atoms): 9 to 13 s each on 4 vCPUs.", "VASP, SCAN relaxation, 2 runs (4 atoms, 3 steps): 2.5 min (7×7×7 k-mesh) and 3.9 min (12×12×12 k-mesh) on 4 vCPUs (AMD EPYC).", "VASP, SCAN single point with band energies (4 atoms, 9×9×9 k-mesh, bands at 292 k-points): 6.4 min on 4 vCPUs (AMD EPYC).", "Together these used 57 vCPU-minutes."]}}